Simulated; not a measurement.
{"formula": "CsMnS2", "space_group": "C2/m", "property": "magnetic ordering temperature, exchange couplings and magnons", "method": {"name": "r²SCAN linear response, with a classical Monte Carlo", "program": "The DFT code and UppASD 6.0.2"}, "notes": ["The spins are turned slightly, with all the electrons free to relax, and the energy is mapped on E = −Σ J e·e over pairs of unit vectors, so a positive J favours parallel spins.", "The Curie–Weiss temperature is much rougher than an ordering temperature, and can have the wrong sign where couplings compete.", "A coupling's neighbours are the number of such pairs that an atom of its first site has, on average.", "With the same couplings, quantum spins S would have mean-field and Curie–Weiss temperatures (S + 1)/S times as large as these classical ones.", "The remaining notes are on the crystal's structure and ground state.", "Without a U, the gap in r²SCAN+rVV10 of a compound with moments on an open d shell can be several times too narrow.", "r²SCAN+rVV10 can choose the wrong magnetic order, or give one to a crystal that really has none."], "caution": "Some of these results are doubtful; see the notes after them.", "values": {"neel_temperature_K": 135, "mean_field_temperature_K": 1110, "curie_weiss_temperature_K": -1310, "model_keeps_the_order": true, "magnon_bandwidth_meV": null, "mean_spins_with_what_they_induce_μB": {"Mn": 3.62}, "chief_couplings": [{"pair": "Mn–Mn", "distance_Å": 2.84, "neighbours": 1, "spins": "opposed", "J_meV": -161.7}, {"pair": "Mn–Mn", "distance_Å": 2.9, "neighbours": 1, "spins": "opposed", "J_meV": -148.4}, {"pair": "Mn–Mn", "distance_Å": 5.74, "neighbours": 2, "spins": "parallel", "J_meV": -13.2}, {"pair": "Mn–Mn", "distance_Å": 7.08, "neighbours": 2, "spins": "parallel", "J_meV": -0.47}, {"pair": "Mn–Mn", "distance_Å": 7.32, "neighbours": 2, "spins": "opposed", "J_meV": -0.7}]}, "structure": {"cell": {"a": 12.631, "b": 5.74, "c": 7.078, "beta": 114.06}, "sites": [["Cs", "4i", 0.1717, 0, 0.6639], ["Mn", "4g", 0, 0.2524, 0], ["S", "4i", 0.1467, 0, 0.1528], ["S", "4i", 0.4686, 0, 0.7366]], "relaxed_in": "r²SCAN+rVV10", "starting_structure": "a guess, made by putting other elements into another crystal's structure, and relaxing or resizing it with learned potentials"}, "ground_state": {"method": "r²SCAN+rVV10", "program": "dft", "energy_above_hull_meV_per_atom": 41, "magnetic_order": "antiferromagnetic"}, "notes_on_the_results": {"notes": ["In this calculation it is an insulator, with a gap of 0.42 eV. That is judged on a k-mesh, between whose points so narrow a gap may close.", "All of one atom's couplings add up to: Mn +285 meV. In such a sum each counts as positive where it favours this order. The model fades them out between 7 and 14 Å, and each sum is of the faded ones, though the chief couplings are given whole. In the model, parallel spins lie 312 meV per spin above this order, with the structure held.", "Cooled in UppASD, the model ends in another collinear order, 1.4 meV per spin below this order. That gain is only 1.0% of the cooled state's energy. In that state the Mn–Mn pairs at 6.32 Å that are opposed in this order have a mean cosine of +1.00, and the Mn–Mn pairs at 7.08 Å that are parallel in this order have a mean cosine of −1.00. It differs only in how its layers are stacked, so it counts as the same. But the DFT code, with all the couplings that its k-mesh gives and none faded out, warned that the order is unstable. So it is doubtful that the order holds, though the model keeps it.", "In one direction its order has next to no stiffness, since its layers or chains are hardly coupled or since couplings cancel, and a lone layer or chain of such spins never quite orders. So the Monte Carlo's figure is only an estimate: the temperature at which the order spreads across the finite sample that was simulated, or across one of its layers. Whether and where the real crystal orders would depend on its anisotropy and on quantum fluctuations, which are left out.", "Since this order isn't stable in the model, it has no magnons.", "The response is on a k-mesh of 64 points, with a smearing of 0.05 eV.", "For Cr, Mn, Fe and Ni, r²SCAN's couplings are usually too strong (judging by Alaei et al., arXiv:2504.15764). Classical spins order too low, which partly hides that in the temperature.", "The remaining notes are on the crystal's structure and ground state.", "The crystal's relaxation began in space group Immm with 8 atoms in the primitive cell, and didn't keep that symmetry.", "Against the structure on which the magnetic orders were first compared, the lowest one's relaxation strains the crystal by up to 9.9% and shifts atoms by up to 0.38 Å."]}, "run_times": {"this_property": ["r²SCAN single point (16 atoms, 50 k-points, spin-polarised, light settings): 6 s on 16 vCPUs (AMD EPYC).", "r²SCAN single point with exchange couplings (16 atoms, 64 k-points, spin-polarised): 3.2 min on 16 vCPUs (Intel Xeon).", "UppASD, classical Heisenberg Monte Carlo temperature scan with the model's ground state (4 spins and 196 couplings per cell, supercells of some thousands of spins): 5.0 min on 2 vCPUs (AMD EPYC).", "UppASD, classical Heisenberg Monte Carlo temperature scan with the model's ground state, repeated with runs 16 times as long (4 spins and 196 couplings per cell, supercells of some thousands of spins): 9.3 min on 4 vCPUs (AMD EPYC).", "Together these used 1.7 vCPU-hours."]}}